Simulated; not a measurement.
{"formula": "Ce2Pt2In", "space_group": "P4/mbm", "property": "a calculation that gave no result", "of": {"calculation": "small strains"}, "method": {"name": "small strains, for the crystal as relaxed in r²SCAN", "program": "The DFT code for the ground state"}, "notes": ["The remaining notes are on the crystal's structure and ground state.", "r²SCAN leaves the 4f electron of trivalent Ce at the Fermi level, which can make an insulator a metal. A partly filled 4f shell has several states in r²SCAN, and a calculation can end in one that is up to 0.1 eV per atom above the lowest.", "r²SCAN can give a metal moments that are too large, or that the real one lacks, and can choose the wrong order."], "caution": "The crystal's structure or ground state is in some doubt; see the notes after the results.", "structure": {"cell": {"a": 7.853, "c": 3.818}, "sites": [["Ce", "4g", 0.1729, 0.6729, 0], ["Pt", "4h", 0.3689, 0.8689, 0.5], ["In", "2b", 0, 0, 0.5]], "relaxed_in": "r²SCAN", "starting_structure": "a calculated one from the Materials Project"}, "ground_state": {"method": "r²SCAN", "program": "dft", "energy_above_hull_meV_per_atom": 2, "magnetic_order": "antiferromagnetic"}, "notes_on_the_results": {"notes": ["A strained cell's electrons did not reach self-consistency.", "The remaining notes are on the crystal's structure and ground state.", "In its magnetic order, a distortion shifts atoms by up to 0.02 Å, which is averaged out in the structure that is given."]}, "run_times": {"this_calculation": ["r²SCAN relaxation in a fixed cell for the elastic constants, 2 runs (20 atoms, 7×7×7 k-mesh, spin-polarised, 6 steps): 23 to 34 min each on 16 vCPUs (AMD EPYC).", "r²SCAN relaxation in a fixed cell for the elastic constants, with its SCF unconverged, 8 runs (20 atoms, 7×7×7 k-mesh, spin-polarised): 13 to 41 min each on 16 vCPUs (AMD EPYC), summing to 4.2 h.", "Together these used 83 vCPU-hours."]}}